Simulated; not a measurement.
{"conductor": "CoSi (B20)", "space_group": "P2_13 (198)", "shape": "a free-standing (100) film with both faces ending in Co and Si that, as cut, lies 0.87 Å above the next layer, of Co and Si", "atoms_in_the_bare_cut's_repeat": "Co6Si6", "cover_on_the_upper_face": "Cl", "nominal_thickness_nm_at_r²SCAN's_lattice": 0.66, "series": ["The (100) films of CoSi (B20) with both faces ending in Co and Si that, as cut, lies 0.87 Å above the next layer, of Co and Si, with Cl on the upper face", "Covers on the 0.66 nm (100) film of CoSi (B20) with both faces ending in Co and Si that, as cut, lies 0.87 Å above the next layer, of Co and Si"], "about": "The ballistic conductance counts the channels that are open along the current, with the atoms at rest. It's the most that this perfect periodic structure could pass, with ideal contacts, and isn't a resistivity: a real line conducts far less once it's longer than a mean free path, and roughness can scatter its surface's states most.", "method": "Plane-wave PAW DFT in VASP, in r²SCAN, PBEsol and RPBE, at 450 eV, with the datasets Si, Cl and Co, about 13 Å of vacuum and no dipole correction. The structure is r²SCAN's, and in PBEsol and RPBE it's scaled evenly to that method's own bulk volume, without being relaxed again. The self-consistent run, which gives the work function, has a Gaussian smearing of 0.06 eV, and k-points that span 60 Å or more. In its fixed potential we took the bands and their slopes at 1265 k-points in r²SCAN, on a mesh that is 2 times as fine near the Fermi level. Our own script then continued each level linearly across its cell of that mesh, found the chemical potential at 300 K, and averaged the number of open channels over the electrons' energies. The bulk's values are calculated likewise, along the same direction. The nominal thickness is that of a layer that holds the conductor's atoms at the bulk's mean volume for an atom. The adsorption energy is over the bare film and half of a molecule of Cl2, at 0 K and with no zero-point energy, so a negative one binds. 1 fΩ m² is 10⁻¹⁵ Ω m², and one quantum is 77.5 µS.", "structure_found_by": "It's a flat cut through the crystal. It keeps r²SCAN's bulk lattice along its plane, in the shortest repeat. PBEsol relaxed all its atoms, both as cut and from a shaken start with no symmetry. The shaken one ended no lower, to within 5 meV, so r²SCAN then relaxed the other. Longer repeats and other packings weren't searched, so it needn't be the lowest form, and a real film might reconstruct or break up. One Cl atom in each repeat was then set on the upper face at 6 places in turn, and the whole film was shaken and relaxed in PBEsol. Those ended up to 0.03 eV apart, and r²SCAN relaxed the lowest, in any symmetry that it nearly had and that cost it no energy. It did the same for the next that was over 0.02 eV higher, and this is the lower of the two. Other coverages, other orders and starts beneath the face weren't tried. The cover has one atom in each repeat of the bare film, or 5.2 per nm². It's perfectly ordered, so it changes the bands but scatters nothing. Its atoms lie 4.4 Å apart, in rows that are 4.4 Å apart and run at 0° to [010] and 90° to [001]. r²SCAN's relaxation has 0.1 eV of smearing, and k-points that span 40 Å or more. With those it also tried a start with parallel moments and one with mixed signs. The cell is 0.136 eV lower with moments, so it was relaxed again with them, and the other methods start from those. Each method's final run also started from larger moments, whose state is taken, with no further relaxation, if it's over 3 meV lower. Another magnetic order may be lower still. The bare film, with which it's compared, is magnetic.", "tests": "Our sums gave free electrons' exact conductance within 1% in one, two and three dimensions, but they can miscount at a node or a small gap, usually upwards, unless the mesh there is very fine. Several metals' bulk conductances are within about 1% of those that a second code, our DFT code, gave by another method, and CoSi's and CuAl2's within 3%. A finer mesh moved most tested bulks' by at most about 1%. In seven films, of Cu, Ru, Mo, NiAl, MoP, CoSi and NbAs, a cutoff of 600 eV, 5 Å more vacuum, denser k-points or a finer mesh for the bands moved r²SCAN's conductance by at most 1.1%, its excess energy by 0.4% and its work function by 0.03 eV (0.7%). ", "lab_check": "The conductance hasn't been checked against measurements. The work functions missed our check, on 24 clean faces of ten elements, in films of 1.5 nm or more, against Derry, Kern and Worth's recommended values (as arXiv:1902.07811 quotes them). On average r²SCAN's were 0.28 eV (5.9%) off, PBEsol's 0.20 eV (4.2%) and RPBE's 0.41 eV (8.7%), mostly too low, where our mark was 5%. Their changes between faces were 38 to 43% off, against a mark of 35%, though about 89% had the right sign.", "doubts": ["Some of these results are doubtful; see the notes after them."], "results": {"r²SCAN": {"ballistic_conductance_along": {"[010]": {"in_quanta_of_2e2_over_h_per_nm_of_width": 1.57, "per_area_of_the_cross_section_per_fOhm_m2": 0.184, "the_bulk's_per_fOhm_m2": 0.0657, "over_the_bulk's": 2.81, "over_the_bare_film's": 0.454, "quanta_with_the_chemical_potential_shifted_by_eV": {"-0.2": 1.94, "-0.1": 1.58, "+0.1": 2.04, "+0.2": 2.41}, "percent_in_the_up_spin": 65, "conductivity_over_the_bulk's_if_all_states_had_one_lifetime": 3.14}, "[001]": {"in_quanta_of_2e2_over_h_per_nm_of_width": 1.31, "per_area_of_the_cross_section_per_fOhm_m2": 0.154, "the_bulk's_per_fOhm_m2": 0.0657, "over_the_bulk's": 2.34, "over_the_bare_film's": 0.407, "quanta_with_the_chemical_potential_shifted_by_eV": {"-0.2": 1.53, "-0.1": 1.17, "+0.1": 2.0, "+0.2": 2.38}, "percent_in_the_up_spin": 73, "conductivity_over_the_bulk's_if_all_states_had_one_lifetime": 2.41}}, "density_of_states_at_the_chemical_potential_per_eV_and_atom_of_the_conductor": 0.254, "the_bulk's_density_of_states": 0.141, "mean_of_the_two_faces'_work_functions_eV": 4.71, "adsorption_energy_eV_per_atom": -2.01, "moments_in_the_atoms'_spheres_muB": {"least": -1.19, "most": 0.84, "sum": 1.43}}, "PBEsol": {"lengths_scaled_by": 1.0007, "ballistic_conductance_along": {"[010]": {"in_quanta_of_2e2_over_h_per_nm_of_width": 3.33, "per_area_of_the_cross_section_per_fOhm_m2": 0.392, "the_bulk's_per_fOhm_m2": 0.0757, "over_the_bulk's": 5.18, "over_the_bare_film's": 0.976, "quanta_with_the_chemical_potential_shifted_by_eV": {"-0.2": 2.37, "-0.1": 1.97, "+0.1": 4.14, "+0.2": 3.26}, "percent_in_the_up_spin": 52, "conductivity_over_the_bulk's_if_all_states_had_one_lifetime": 3.98}, "[001]": {"in_quanta_of_2e2_over_h_per_nm_of_width": 2.81, "per_area_of_the_cross_section_per_fOhm_m2": 0.331, "the_bulk's_per_fOhm_m2": 0.0757, "over_the_bulk's": 4.37, "over_the_bare_film's": 0.817, "quanta_with_the_chemical_potential_shifted_by_eV": {"-0.2": 1.78, "-0.1": 1.85, "+0.1": 3.11, "+0.2": 2.13}, "percent_in_the_up_spin": 48, "conductivity_over_the_bulk's_if_all_states_had_one_lifetime": 3.02}}, "density_of_states_at_the_chemical_potential_per_eV_and_atom_of_the_conductor": 0.889, "the_bulk's_density_of_states": 0.159, "mean_of_the_two_faces'_work_functions_eV": 4.94, "adsorption_energy_eV_per_atom": -1.85, "moments_in_the_atoms'_spheres_muB": {"least": -0.39, "most": 0.13, "sum": 0.14}}, "RPBE": {"lengths_scaled_by": 1.0161, "ballistic_conductance_along": {"[010]": {"in_quanta_of_2e2_over_h_per_nm_of_width": 2.25, "per_area_of_the_cross_section_per_fOhm_m2": 0.261, "the_bulk's_per_fOhm_m2": 0.0754, "over_the_bulk's": 3.47, "over_the_bare_film's": 0.91, "quanta_with_the_chemical_potential_shifted_by_eV": {"-0.2": 2.45, "-0.1": 2.04, "+0.1": 3.07, "+0.2": 3.15}, "percent_in_the_up_spin": 77, "conductivity_over_the_bulk's_if_all_states_had_one_lifetime": 2.61}, "[001]": {"in_quanta_of_2e2_over_h_per_nm_of_width": 1.79, "per_area_of_the_cross_section_per_fOhm_m2": 0.208, "the_bulk's_per_fOhm_m2": 0.0754, "over_the_bulk's": 2.75, "over_the_bare_film's": 0.808, "quanta_with_the_chemical_potential_shifted_by_eV": {"-0.2": 1.7, "-0.1": 1.44, "+0.1": 2.4, "+0.2": 2.32}, "percent_in_the_up_spin": 73, "conductivity_over_the_bulk's_if_all_states_had_one_lifetime": 1.96}}, "density_of_states_at_the_chemical_potential_per_eV_and_atom_of_the_conductor": 0.662, "the_bulk's_density_of_states": 0.172, "mean_of_the_two_faces'_work_functions_eV": 4.78, "adsorption_energy_eV_per_atom": -1.54, "moments_in_the_atoms'_spheres_muB": {"least": -0.66, "most": 0.37, "sum": 0.9}}, "PBEsol+SOC": {"no_result": "It's magnetic in PBEsol, and we added spin–orbit coupling only where there are no moments."}}, "agreement_on_the_conductance_per_area": {"[010]": {"range_across_methods_as_percent_of_their_mean": 74, "it_is": "above the bulk's in every method"}, "[001]": {"range_across_methods_as_percent_of_their_mean": 77, "it_is": "above the bulk's in every method"}}, "inside_the_film": {"about": "In r²SCAN. The shares of the conductance along [010] weigh each state by its projections on the atoms' spheres, which favour d orbitals.", "layers": 12, "spacings_of_the_top_layers_in_the_bulk_and_here_A": [[0.047, 0.03], [0.821, 0.742], [0.047, 0.172]], "the_cover": {"atoms_per_nm2": 5.2, "height_over_the_conductor's_highest_atom_A": 1.9, "bonds_within_1.25_times_its_shortest_A": {"Si": [2.21], "Co": [2.38]}, "percent_of_the_conductance": 1.0}, "percent_of_the_conductance_by_layer_from_the_top": [["Co", 19.7], ["Si", 0.7], ["Si", 1.2], ["Co", 9.6], ["Co", 9.8], ["Si", 1.1], ["Si", 0.9], ["Co", 9.6], ["Co", 24.3], ["Si", 3.3], ["Si", 2.2], ["Co", 16.7]]}, "structure_in_r²SCAN": {"repeat_A": [[4.3833, 0.0, 0.0], [0.0, 4.3833, 0.0]], "currents'_directions": {"[010]": [1.0, 0.0, 0.0], "[001]": [0.0, 1.0, 0.0]}, "atoms_A": [["Co", 4.916, 4.896, 7.558], ["Si", 5.749, 2.716, 7.525], ["Si", 7.109, 4.961, 8.1], ["Co", 3.592, 2.722, 8.4], ["Co", 5.863, 3.672, 9.681], ["Si", 4.963, 5.82, 9.685], ["Si", 3.606, 3.627, 10.48], ["Co", 7.08, 5.877, 10.597], ["Co", 4.928, 4.936, 11.799], ["Si", 5.773, 2.808, 11.97], ["Si", 7.137, 4.871, 12.712], ["Co", 3.631, 2.755, 12.743], ["Cl", 2.82, 1.574, 14.642]], "their_moments_muB": [0.84, -0.03, -0.01, 0.35, 0.59, -0.02, -0.01, 0.47, 0.44, 0.01, 0.0, -1.19, -0.02]}, "notes_on_the_results": {"doubts": ["A start with moments didn't settle or gave no result, so a lower magnetic state may be missed.", "It has moments in r²SCAN, unlike the bulk in these runs. r²SCAN tends to overestimate a metal's moments, so they may be too large or spurious.", "The methods differ by over half on the largest moment, which is part of their spread.", "In r²SCAN the conductance changes by over half within 0.1 eV of the chemical potential, so a small error in the levels would move it much.", "Of the bare film. In RPBE the conductance changes by over half within 0.1 eV of the chemical potential, so a small error in the levels would move it much."]}, "run_times": ["r²SCAN relaxation of a bulk crystal, in VASP, 2 runs (8 atoms): 38 to 70 s each on 16 vCPUs (AMD EPYC).", "r²SCAN bands of a bulk crystal, in VASP (8 atoms): 986 s on 32 vCPUs (Intel Xeon).", "PBEsol relaxation of a bulk crystal, in VASP, 2 runs (8 atoms): 15 to 37 s each on 16 vCPUs (AMD EPYC).", "PBEsol bands of a bulk crystal, in VASP (8 atoms): 560 s on 32 vCPUs (AMD EPYC).", "RPBE relaxation of a bulk crystal, in VASP, 2 runs (8 atoms): 25 to 71 s each on 16 vCPUs (AMD EPYC).", "RPBE bands of a bulk crystal, in VASP (8 atoms): 476 s on 32 vCPUs (Intel Xeon).", "PBEsol bands with spin–orbit coupling of a bulk crystal, in VASP (8 atoms): 2,521 s on 32 vCPUs (AMD EPYC).", "PBEsol relaxation of a film, in VASP, 10 runs (12 to 13 atoms): 114 to 1,436 s each on 16 vCPUs (AMD EPYC).", "r²SCAN relaxation of a film, in VASP, 6 runs (12 to 13 atoms): 258 to 2,221 s each on 16 vCPUs (AMD EPYC, Intel Xeon).", "r²SCAN single point of a film, in VASP, 10 runs (12 to 13 atoms): 491 to 8,352 s each on 16 vCPUs (AMD EPYC, Intel Xeon).", "r²SCAN bands of a film, in VASP, 2 runs (12 to 13 atoms): 2,216 to 11,244 s each on 16 vCPUs (AMD EPYC).", "r²SCAN single point of a bulk crystal, in VASP (8 atoms): 175 s on 16 vCPUs (AMD EPYC).", "PBEsol bands of a film, in VASP, 2 runs (12 to 13 atoms): 984 to 1,618 s each on 16 vCPUs (AMD EPYC).", "PBEsol single point of a film, in VASP, 3 runs (12 to 13 atoms): 279 to 615 s each on 16 vCPUs (AMD EPYC, Intel Xeon).", "PBEsol single point of a bulk crystal, in VASP (8 atoms): 135 s on 16 vCPUs (Intel Xeon).", "RPBE bands of a film, in VASP, 2 runs (12 to 13 atoms): 1,330 to 2,213 s each on 16 vCPUs (AMD EPYC).", "RPBE single point of a film, in VASP, 3 runs (12 to 13 atoms): 290 to 812 s each on 16 vCPUs (AMD EPYC, Intel Xeon).", "RPBE single point of a bulk crystal, in VASP (8 atoms): 84 s on 16 vCPUs (AMD EPYC).", "PBEsol relaxation of a film, in VASP, which ended unfinished, 4 runs (13 atoms): 677 to 2,279 s each on 16 vCPUs (AMD EPYC).", "r²SCAN relaxation of a film, in VASP, which ended unfinished, 2 runs (13 atoms): 1,913 to 3,689 s each on 16 vCPUs (AMD EPYC).", "r²SCAN relaxation of a molecule, in VASP, 2 runs (2 atoms): 20 to 36 s each on 16 vCPUs (Intel Xeon).", "r²SCAN single point of a molecule, in VASP (2 atoms): 18 s on 16 vCPUs (AMD EPYC).", "PBEsol relaxation of a molecule, in VASP, 2 runs (2 atoms): 10 to 11 s each on 16 vCPUs (Intel Xeon).", "PBEsol single point of a molecule, in VASP (2 atoms): 6 s on 16 vCPUs (Intel Xeon).", "RPBE relaxation of a molecule, in VASP, 2 runs (2 atoms): 8 to 14 s each on 16 vCPUs (AMD EPYC).", "RPBE single point of a molecule, in VASP (2 atoms): 9 s on 16 vCPUs (AMD EPYC)."]}